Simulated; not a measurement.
{"formula": "Ca3Pd2Sb4", "space_group": "C2/m", "property": "plasma frequency and Fermi velocity", "method": {"name": "r²SCAN+rVV10", "program": "The DFT code and BoltzTraP2 26.3.1", "known_error": "In our tests on 28 metals, its plasma frequencies missed the measured ones by 13% in the median and were mostly too high, most of all in the magnets Fe and FeSn, at 1.7 and 2.6 times the measured."}, "notes": ["BoltzTraP2 interpolated the bands from 2023 irreducible k-points. The sums over the Fermi surface are at 300 K, without spin–orbit coupling. The plasma frequency is Drude's, unscreened. All electrons are taken to have one mean free path λ, which isn't calculated. Correlations that make electrons heavier are left out."], "structure": {"cell": {"a": 11.668, "b": 4.561, "c": 8.69, "beta": 104.56}, "sites": [["Ca", "2a", 0, 0, 0], ["Ca", "4i", 0.376, 0, 0.3055], ["Pd", "4i", 0.2952, 0, 0.6063], ["Sb", "4i", 0.0807, 0, 0.3868], ["Sb", "4i", 0.297, 0, 0.9164]], "relaxed_in": "r²SCAN+rVV10", "starting_structure": "a calculated one from the Alexandria database"}, "values": {"plasma_frequency_eV": 2.87, "rms_fermi_velocity_1e5_m_per_s": 4.3, "resistivity_times_mean_free_path_1e-16_ohm_m2": 27.6, "lowest_plasma_frequency_eV": 1.9, "highest_plasma_frequency_eV": 3.31, "resistivity_times_mean_free_path_along_best_axis_1e-16_ohm_m2": 21.6, "resistivity_times_mean_free_path_along_worst_axis_1e-16_ohm_m2": 54.8}, "ground_state": {"method": "r²SCAN+rVV10", "program": "dft", "energy_above_hull_meV_per_atom": 55, "magnetic_order": "none"}, "notes_on_the_results": {"notes": ["The plasma frequency is 3.31 eV at 5° from [10−1], 3.18 along b and 1.90 at 13° from [101], with a root mean square of 2.87. On their own k-mesh, these sums have 0.42 states per eV and atom at the Fermi level.", "The resistivity times λ is 21.6 × 10⁻¹⁶ Ω m² along [10−1], 22.7 along b and 54.8 at 16° from [101], with a harmonic mean of 27.6."]}, "run_times": {"this_property": ["r²SCAN+rVV10 single point with band energies, 8 runs (9 atoms, 225 k-points): from 9 s (bands at 112 k-points) to 35 s (bands at 1,011 k-points) on 16 vCPUs (AMD EPYC), summing to 3.1 min.", "BoltzTraP2, band interpolation and Boltzmann transport, 4 runs (9 atoms, 5 bands): from 2 s (112 irreducible k-points) to 20 s (2,023 irreducible k-points) on 4 vCPUs (AMD EPYC), summing to 30 s.", "Together these used 52 vCPU-minutes."]}}